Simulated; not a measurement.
{"material": "amorphous Ti₇₉La₁₃Nb₈ oxide", "nominal_atomic_percent": {"La": 4.37, "Nb": 2.69, "O": 66.39, "Ti": 26.55}, "how_its_cells_were_made": "The learned potential PET-MAD-S 1.6 cooled 6 melts of about 100 atoms (starting temperature 2800 to 3300 K) at 61 to 73 K/ps, with its pressure corrected to DFT's, to 45% of their starting temperature, and then to 300 K in a few ps. VASP, in r²SCAN+rVV10 without spin, then relaxed each glass's atoms and volume at 0 K. Springs kept the hot anions from pairing. So fast a quench leaves more disorder than a real glass has, and the composition may really crystallise or unmix.", "cell": "Number 5 of 6. One cell's values scatter about the glass's.", "atoms_in_the_cell": {"La": 5, "Nb": 3, "O": 67, "Ti": 26}, "structure": {"method": "A learned potential's quench, last relaxed in r²SCAN+rVV10 by our DFT code.", "cubic_cell_side_angstrom": 10.735, "positions_angstrom": {"La": [[7.28, 4.72, 1.34], [3.96, 9.94, 4.04], [10.61, 9.64, 10.21], [6.4, 5.5, 7.42], [6.76, 9.76, 1.43]], "Nb": [[4.72, 2.64, 10.06], [1.45, 7.58, 3.04], [4.16, 10.42, 9.66]], "O": [[1.79, 7.58, 6.9], [5.39, 3.58, 8.65], [8.56, 2.4, 1.98], [0.0, 3.55, 0.1], [10.37, 9.75, 5.35], [2.4, 3.1, 1.52], [7.67, 6.28, 5.06], [5.52, 5.78, 2.73], [1.69, 3.94, 5.0], [10.17, 1.04, 3.88], [10.22, 6.11, 6.21], [7.58, 9.53, 5.75], [7.75, 1.48, 4.52], [0.75, 10.31, 8.03], [3.36, 4.72, 3.05], [1.52, 9.33, 3.63], [7.66, 7.01, 2.42], [4.33, 8.3, 5.8], [8.62, 8.34, 0.28], [0.33, 1.06, 0.52], [2.02, 7.03, 9.58], [1.05, 1.58, 6.1], [9.22, 4.71, 2.93], [5.1, 0.84, 5.53], [3.46, 3.07, 6.79], [10.23, 7.81, 8.74], [2.98, 3.86, 10.01], [6.23, 9.98, 8.76], [4.87, 8.95, 0.08], [9.54, 6.02, 0.77], [6.17, 3.25, 5.86], [9.06, 3.72, 5.16], [3.33, 1.25, 10.66], [2.42, 10.27, 5.81], [7.31, 5.83, 9.91], [0.38, 3.28, 2.9], [6.92, 1.58, 7.65], [5.58, 0.58, 2.79], [3.06, 7.95, 1.97], [9.93, 5.44, 8.95], [4.31, 1.21, 8.41], [5.73, 8.6, 3.3], [2.49, 9.56, 10.38], [8.17, 3.19, 10.3], [1.44, 1.97, 8.84], [6.44, 3.5, 3.32], [7.67, 7.45, 8.02], [3.95, 6.1, 0.05], [8.39, 0.33, 0.19], [9.46, 1.63, 9.08], [10.58, 3.22, 7.5], [1.5, 5.73, 1.64], [3.7, 9.41, 8.17], [5.88, 1.05, 10.43], [5.04, 3.7, 0.85], [8.09, 3.91, 7.58], [4.17, 2.73, 4.08], [5.0, 5.79, 5.29], [2.4, 6.81, 4.44], [9.19, 1.11, 6.44], [8.66, 10.09, 8.42], [2.2, 1.16, 3.59], [0.29, 8.33, 1.46], [8.72, 9.43, 2.99], [1.68, 5.05, 7.78], [10.32, 6.94, 3.51], [4.14, 6.22, 7.79]], "Ti": [[9.36, 3.69, 8.85], [4.99, 4.42, 4.01], [3.26, 7.92, 0.21], [9.3, 5.63, 4.71], [10.72, 4.75, 1.55], [3.49, 6.85, 6.0], [2.12, 9.36, 7.27], [8.78, 6.8, 9.8], [4.98, 2.08, 6.91], [9.34, 1.92, 0.4], [2.29, 2.99, 3.44], [0.95, 0.25, 4.67], [1.6, 2.23, 10.55], [6.4, 7.01, 3.72], [7.42, 9.14, 7.54], [8.85, 10.4, 4.72], [1.67, 3.37, 6.67], [9.44, 2.76, 3.55], [10.66, 1.25, 7.59], [3.35, 4.7, 1.23], [7.48, 0.67, 9.16], [2.98, 5.6, 9.06], [7.96, 2.51, 6.27], [5.92, 1.8, 4.04], [9.33, 7.88, 2.05], [0.35, 6.53, 7.75]]}}, "density": {"method": "The volume that VASP's r²SCAN+rVV10 gave after the learned potential's quench.", "known_error": "It was 4% from the measured density (root mean square) in 45 oxide glasses and dense films.", "g_per_cm3": 4.42}, "thermal_conductivity": {"method": "Calculated by the harmonic theory of Allen and Feldman, in r²SCAN+rVV10 without spin, by our plane-wave PAW DFT code. That relaxed the cell's atoms again at its volume, to 0.003 eV/Å, and found its force constants by perturbation theory, at 500 eV and Γ. They were interpolated to 4×4×4 wavevectors, with the long-ranged forces of the Born charges. A mode's diffusivity sums its couplings to the others by the heat flux, and we gave that sum's delta function a Gaussian's standard deviation of 1.2 meV, which is four spacings of the lower half of the modes. The modes have Bose–Einstein statistics, and the structure is frozen at every temperature. Anharmonicity, the long free paths of sound waves, any electrons' heat and a film's interfaces are left out.", "known_error": "It usually reads low, and it failed its check on films. For about 55 bulk oxide glasses at room temperature, it gave a median 0.8 of the measured value, and 0.65 to 1.1 for eight in ten. About a quarter of those were measured as diffusivities, which we multiplied by our own heat capacities. For 19 oxide and nitride films the median was 0.8 too, but that range was 0.5 to 1.6, and it predicted the changes between one laboratory's films no better than assuming none. In–Zn and In–Ga–Zn oxides read 0.45 to 0.75, and no oxide of Hf or Zr could be checked. Other temperatures are nearly unchecked, and the cold values can be much lower still, as Si₃N₄'s was at 100 K.", "at_300_k_w_per_m_k": 0.985, "along_x_y_and_z_at_300_k_w_per_m_k": [0.981, 0.96, 1.01], "by_temperature_w_per_m_k": {"100 K": 0.453, "150 K": 0.653, "200 K": 0.801, "250 K": 0.908, "300 K": 0.985, "400 K": 1.08, "500 K": 1.14, "600 K": 1.17}}, "dielectric_response": {"method": "Perturbation theory in r²SCAN+rVV10 by our DFT code, on a shifted 2×2×2 mesh, with the ions' part from the harmonic modes at Γ. One soft mode can dominate that part in a cell.", "known_error": "These weren't themselves checked against measurements. In 356 oxide cells both constants were a median 2% above those of a method in VASP, whose static constant erred by about 25% against measured oxides. That one was 1.6 to 1.8 times too high for five of nine films with much La or Zr, and only 0.4 to 0.6 of the four highest measured constants, those of Nb₂O₅, SrTa₂O₆, LaLuO₃ and a bismuth borate.", "electronic_dielectric_constant": 5.12, "static_dielectric_constant": 29.4, "mean_born_charges_e": {"La": 4.68, "Nb": 6.22, "O": -2.59, "Ti": 5.05}}, "run_times": ["r²SCAN+rVV10 relaxation, perturbation theory with a field and Allen–Feldman sums in our DFT code (101 atoms): 563 s on 16 vCPUs (AMD EPYC)."]}